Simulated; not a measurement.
{"material": "amorphous Ge₃₁Sb₂₉S₄₀", "family": "selector and phase-change alloys", "design": {"base": "Ge", "second": "S", "second_percent": 40, "third": "Sb", "third_percent": 29, "fourth": null, "fourth_percent": 0}, "nominal_atomic_percent": {"Ge": 31.0, "S": 40.0, "Sb": 29.0}, "method": "One cell of this glass, which learned potentials quenched from the melt and DFT then relaxed. One cell's values scatter about the glass's. The melts were cooled under a load, which was chosen to bring six trial glasses near their measured densities. So fast a quench leaves more disorder than a real glass has, and the composition may really crystallise or unmix. VASP then calculated the cells in r²SCAN+rVV10 at one k-point, without spin. A cell counts as relaxed if no force is over 0.15 eV/Å. A learned potential proposes how the ions follow a strain or a field, and directions in which it slides are pinned. That can leave one cell's modulus a fifth too high. The moduli are Voigt's averages, an upper bound. Neighbours are counted within 0.4 Å of the sum of their covalent radii but not across four-membered rings, and their means are over the atoms. The mean bond length averages each kind of bond's median. The formation energy is from the elements' crystals and molecules, whose runs had their own cutoff and k-meshes, with no correction. The electrons' responses are plain r²SCAN's. The spectrum is of independent electrons on a finer mesh, with the empty bands raised by HSE06's shift. Tauc's line is fitted where α is 100,000 to 400,000 per cm. The index is at 1550 nm, from that spectrum alone. The index leaves out the defects' absorption, below the Tauc gap or under 0.25 eV in r²SCAN. A nearly gapless cell's index can be a fifth from the others'.", "check_against_measurements": {"summary": "Against measurements on chalcogenide films and glasses, this method's mean error, and its root-mean-square error in a change, were: density 3% low and 4% (32 cases, and 1 with no value); Young's modulus 14% low and 20% (32 cases); index 7% high and 11% (18 cases); dielectric constant κ 4% high and 24% (8 cases, and 2 with no value); Tauc gap 22% low and 29% (27 cases). Over amorphous materials of all sorts, they were 1% high and 2% for 50 bond lengths, and 1% high and 13% for 53 coordination numbers. Between like materials the Tauc gap did no better than predicting no change. There were too few cases to judge dielectric constant κ. No formation energy or thermal conductivity was compared.", "properties": {"density": {"bar": "met", "least_change_taken_as_resolved": "10%"}, "Young's modulus": {"bar": "missed, with an error in a change of 20%, against a bar of 13% and 44% for predicting no change", "least_change_taken_as_resolved": "22%"}, "refractive index": {"bar": "missed, with an error in a change of 11%, against a bar of 3.5% and 22% for predicting no change", "least_change_taken_as_resolved": "13%"}, "mean bond length": {"bar": "missed, with an error in a change of 2.7% among films, against a bar of 2% and 22% for predicting no change", "least_change_taken_as_resolved": "4%"}, "mean coordination number": {"bar": "missed, with an error in a change of 13% (15% among films), against a bar of 10% and 69% for predicting no change", "least_change_taken_as_resolved": "17%"}}, "failed": {"Tauc gap, between like materials": "an error in a change of 29%, against a bar of 9% and 24% for predicting no change"}}, "atoms_in_the_cell": {"Ge": 32, "S": 41, "Sb": 30}, "density_g_per_cm3": 4.4, "youngs_modulus_gpa": 33.916, "mean_coordination": 2.971, "mean_bond_length_angstrom": 2.508, "formation_energy_ev_per_atom": -0.098, "static_dielectric_constant": 21.721, "refractive_index": 3.928, "tauc_gap_ev": 0.592, "bulk_modulus_gpa": 24.177, "shear_modulus_gpa": 13.393, "electronic_dielectric_constant": 13.525, "hse06_gap_between_levels_at_gamma_ev": 0.729, "failures": [], "structure_from_the_learned_potential": {"cubic_cell_side_angstrom": 13.977, "positions_angstrom": {"Ge": [[11.348, 0.415, 5.709], [11.486, 10.794, 8.117], [10.614, 1.239, 2.08], [7.414, 0.059, 6.358], [0.683, 3.008, 6.472], [4.541, 7.015, 0.844], [7.061, 0.846, 12.227], [5.92, 10.426, 5.84], [7.987, 12.214, 1.349], [1.312, 0.275, 5.056], [10.042, 4.965, 6.672], [4.029, 10.056, 7.588], [4.632, 2.843, 11.22], [1.539, 7.576, 4.179], [10.807, 9.968, 0.906], [9.145, 12.344, 9.142], [3.891, 8.125, 4.772], [6.869, 5.793, 7.591], [9.272, 3.223, 4.881], [4.74, 5.136, 8.646], [12.054, 3.313, 9.065], [2.553, 1.626, 11.927], [1.173, 13.565, 2.601], [4.238, 5.72, 5.099], [4.581, 6.304, 10.869], [7.303, 5.991, 3.349], [10.161, 5.59, 11.077], [7.576, 0.214, 2.778], [8.771, 12.033, 12.924], [6.782, 6.922, 11.902], [0.846, 11.278, 7.269], [2.35, 11.379, 2.583]], "S": [[2.684, 11.035, 0.384], [9.316, 4.858, 3.102], [4.448, 8.473, 2.579], [3.144, 5.344, 7.067], [2.623, 13.335, 11.734], [2.536, 0.893, 1.446], [4.627, 2.909, 9.003], [6.084, 11.047, 1.601], [9.684, 11.165, 2.473], [13.618, 0.883, 6.511], [4.914, 8.255, 8.594], [5.743, 0.106, 13.849], [12.816, 11.206, 6.333], [5.959, 8.304, 13.514], [8.497, 4.506, 8.341], [9.186, 0.244, 12.376], [5.89, 1.524, 5.685], [11.795, 8.702, 8.741], [9.683, 7.215, 6.461], [8.712, 13.455, 4.616], [6.479, 5.057, 5.397], [10.685, 1.723, 7.655], [3.782, 4.656, 12.207], [8.419, 2.068, 1.941], [11.912, 5.229, 7.936], [6.288, 12.313, 7.194], [11.349, 12.295, 9.752], [2.582, 1.989, 5.771], [9.455, 11.073, 7.263], [11.605, 2.821, 0.743], [3.989, 11.281, 9.53], [1.042, 1.541, 10.231], [10.983, 3.373, 10.989], [0.6, 12.338, 9.177], [11.332, 2.281, 4.213], [6.001, 13.828, 10.516], [6.851, 3.013, 11.869], [10.847, 11.177, 12.986], [0.146, 6.912, 5.852], [2.336, 12.447, 6.017], [1.849, 9.305, 7.395]], "Sb": [[1.179, 5.493, 2.505], [9.304, 7.7, 0.804], [3.529, 3.947, 3.278], [4.949, 12.286, 12.232], [8.408, 5.24, 13.231], [4.837, 11.811, 3.597], [7.525, 10.908, 10.798], [0.374, 9.885, 3.57], [8.504, 0.975, 8.668], [12.875, 13.043, 1.37], [0.745, 3.682, 9.114], [7.842, 8.618, 3.223], [13.394, 4.842, 4.789], [13.109, 9.075, 10.794], [13.344, 8.96, 1.025], [0.459, 5.535, 12.324], [5.75, 4.73, 1.521], [7.312, 8.396, 7.835], [12.819, 1.187, 13.346], [1.269, 2.572, 0.115], [2.002, 7.449, 13.851], [11.231, 6.446, 2.589], [3.137, 8.461, 11.379], [5.094, 0.797, 3.489], [10.447, 8.482, 4.493], [11.998, 7.039, 12.532], [8.639, 8.236, 10.48], [0.384, 11.263, 13.494], [2.825, 13.392, 9.111], [1.044, 7.128, 9.934]]}}, "structure_relaxed_by_dft": {"cubic_cell_side_angstrom": 14.013, "positions_angstrom": {"Ge": [[11.295, 0.279, 5.457], [11.526, 10.867, 8.083], [10.496, 1.269, 1.949], [7.252, 13.944, 6.29], [0.638, 3.134, 6.677], [4.572, 7.103, 0.86], [7.024, 0.768, 12.223], [5.904, 10.159, 5.794], [8.018, 12.206, 1.308], [1.227, 0.387, 5.176], [10.117, 4.843, 6.7], [4.102, 10.069, 7.657], [4.624, 2.897, 11.334], [1.595, 7.542, 4.278], [10.907, 10.004, 0.916], [9.099, 12.37, 9.064], [3.97, 8.148, 4.782], [6.959, 5.787, 7.664], [9.281, 3.031, 5.058], [4.795, 5.184, 8.706], [12.268, 3.08, 9.182], [2.54, 1.653, 11.968], [1.196, 13.706, 2.691], [4.385, 5.745, 5.12], [4.622, 6.377, 10.91], [7.363, 5.973, 3.428], [10.225, 5.63, 11.219], [7.543, 0.202, 2.678], [8.84, 12.061, 12.938], [6.847, 6.962, 11.94], [0.873, 11.342, 7.275], [2.365, 11.472, 2.621]], "S": [[2.673, 11.218, 0.406], [9.322, 4.825, 3.102], [4.359, 8.598, 2.554], [3.257, 5.423, 7.077], [2.62, 13.421, 11.733], [2.468, 1.091, 1.493], [4.783, 2.96, 9.103], [6.167, 10.949, 1.561], [9.752, 11.197, 2.457], [13.541, 1.009, 6.544], [5.095, 8.374, 8.795], [5.842, 13.782, 13.781], [12.886, 11.236, 6.315], [5.959, 8.387, 13.511], [8.533, 4.417, 8.366], [9.193, 0.216, 12.296], [5.635, 1.31, 5.648], [11.892, 8.776, 8.735], [9.826, 7.159, 6.551], [8.674, 13.546, 4.579], [6.579, 4.998, 5.471], [10.345, 1.634, 7.166], [3.806, 4.746, 12.29], [8.286, 2.107, 1.878], [12.014, 5.03, 7.876], [6.337, 12.114, 7.109], [11.304, 12.392, 9.696], [2.508, 2.105, 5.838], [9.505, 11.118, 7.18], [11.52, 2.846, 0.623], [3.849, 11.357, 9.551], [1.07, 1.733, 10.256], [11.005, 3.52, 11.092], [0.528, 12.388, 9.187], [11.296, 2.247, 4.068], [5.937, 13.974, 10.424], [6.742, 2.952, 12.189], [10.906, 11.177, 12.994], [0.104, 6.967, 5.907], [2.329, 12.56, 6.05], [1.896, 9.357, 7.423]], "Sb": [[1.249, 5.422, 2.628], [9.25, 7.795, 0.862], [3.646, 3.92, 3.349], [5.102, 12.094, 11.898], [8.479, 5.376, 13.381], [4.892, 11.637, 3.58], [7.628, 10.872, 10.856], [0.473, 9.889, 3.621], [8.384, 0.913, 8.479], [12.939, 13.139, 1.417], [0.902, 4.034, 9.301], [7.811, 8.592, 3.365], [13.4, 4.845, 4.9], [13.062, 9.187, 10.878], [13.538, 8.939, 1.085], [0.452, 5.533, 12.179], [5.788, 4.805, 1.543], [7.47, 8.386, 7.868], [12.794, 1.186, 13.343], [1.168, 2.641, 0.048], [2.001, 7.398, 13.879], [11.169, 6.428, 2.62], [3.129, 8.55, 11.472], [5.007, 0.584, 3.403], [10.444, 8.456, 4.568], [12.064, 7.087, 12.608], [8.852, 8.122, 10.525], [0.371, 11.34, 13.591], [2.683, 13.571, 9.187], [1.022, 7.307, 9.951]]}}, "run_times": ["melt and quench on a learned NEP in LAMMPS, and an anneal on PET-MAD-S 1.6, 6 runs (97 to 103 atoms): 1,158 to 1,276 s each on 4 vCPUs (AMD EPYC).", "r²SCAN+rVV10 relaxation in VASP, 6 runs (97 to 103 atoms): 371 to 1,422 s each on 16 vCPUs (AMD EPYC, Intel Xeon).", "r²SCAN response to a field in VASP, with no result, 2 runs: 51 to 7,421 s each on 16 vCPUs (AMD EPYC, Intel Xeon).", "r²SCAN+rVV10 elastic constants in VASP, 6 runs (97 to 103 atoms): 697 to 1,334 s each on 16 vCPUs (AMD EPYC, Intel Xeon).", "HSE06 levels in VASP, 4 runs (97 to 103 atoms): 149 to 193 s each on 16 vCPUs (AMD EPYC).", "r²SCAN optical spectrum in VASP, 4 runs (97 to 103 atoms): 405 to 776 s each on 16 vCPUs (AMD EPYC).", "r²SCAN response to a field in VASP, 2 runs (97 to 103 atoms): 1,667 to 4,936 s each on 16 vCPUs (AMD EPYC).", "r²SCAN+rVV10 force constants in VASP, 2 runs (97 to 103 atoms): 388 to 573 s each on 16 vCPUs (AMD EPYC, Intel Xeon)."]}